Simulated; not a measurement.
{"formula": "NbCo2", "space_group": "Fd-3m", "property": "surface energy and work function", "of": {"face": "(1 0 0)", "terminations": ["Nb, with 2 Co at 0.85 Å beneath it as cut", "2 Co, with Nb at 0.85 Å beneath it as cut"]}, "method": {"name": "r²SCAN on a slab", "program": "dft", "known_error": "In our r²SCAN tests on four faces of Fe and Ni, work functions were 0.25 to 1.0 eV too low, and Fe's mean surface energy matched measurement; other magnets' are untested."}, "notes": ["The slab was started in the crystal's magnetic order, and no other was tried at the face.", "The surface stress is rough: in our test on one face of a metal, it went from 0.8 to 1.9 N/m with the mesh and the thickness.", "The moments are sizes, for each element's outermost atoms, however deep those lie. Each is within a sphere whose radius is about 0.4 of its atom's shortest bond, so a change in that bond at the face changes the value by that alone.", "The cut breaks 43.5 Nb–Co (2.81 Å), 17.4 Co–Co (2.40 Å) and 8.7 Nb–Nb (2.93 Å) bonds per nm², for the two new faces together.", "The slab's two sides differ, so its energy and stress are their means, and any pair of numbers is in the order of the terminations.", "The slab is bare and stoichiometric. A learned potential (PET-OMat) chose its cut and starting positions, from which r²SCAN relaxed it, with its middle held. A reconstruction may have been missed, and no other thickness was tried.", "The remaining notes are on the crystal's structure and ground state.", "r²SCAN puts the magnetic metals Cr, Fe and Co too low in energy beside many of their compounds, so one that has been made can seem unstable, most of all where that element is among its competing phases.", "r²SCAN can give a metal moments that are too large, or that the real one lacks, and can choose the wrong order."], "caution": "Some of these results are doubtful; see the notes after them.", "values": {"mean_surface_energy_J_per_m2": 2.77, "work_function_eV": [3.79, 4.21], "mean_tensile_surface_stress_averaged_over_directions_N_per_m": 2.0, "outer_atoms_move_out_from_slab_middle_A": [{"Nb": -0.26}, {"Co": -0.12}], "moment_within_spheres_of_topmost_atoms_μB": [{"Co": 1.82}, {"Co": 1.84}], "their_moment_within_spheres_in_the_crystal_μB": [{"Co": 1.6}, {"Co": 1.6}]}, "structure": {"origin_choice": 2, "cell": {"a": 6.777}, "sites": [["Nb", "8a", 0.125, 0.125, 0.125], ["Co", "16d", 0.5, 0.5, 0.5]], "relaxed_in": "r²SCAN", "starting_structure": "a measured one from the Crystallography Open Database", "slab": {"atoms": 24, "thickness_A": 13.6, "surface_cell": {"a": 4.79, "b": 4.79, "gamma": 90.0}}}, "ground_state": {"method": "r²SCAN", "program": "dft", "energy_above_hull_meV_per_atom": 15, "magnetic_order": "ferromagnetic"}, "notes_on_the_results": {"notes": ["Another cut of this face, which the learned potential puts about as low or lower, wasn't calculated to the end or failed a check."]}, "run_times": {"this_property": ["The learned potential PET-OMat, first guess at the structure, which DFT may not use (6 atoms): 11 s on 4 vCPUs (AMD EPYC).", "The learned potential PET-OMat, screening and relaxations of candidate slabs, 3 runs (at most 96 atoms): from 39 s (1 face) to 1.9 min (7 faces) on 16 vCPUs (AMD EPYC), summing to 3.2 min.", "r²SCAN relaxation in a fixed cell, 4 runs (spin-polarised, cell with vacuum): from 91 s (18 atoms, 64 k-points, 5 steps) to 2.5 h (60 atoms, 24 k-points, 13 steps) on 16 vCPUs (AMD EPYC), summing to 2.9 h.", "r²SCAN relaxation in a fixed cell (30 atoms, 48 k-points, spin-polarised, cell with vacuum, 16 steps): 92 min on 32 vCPUs (Intel Xeon).", "r²SCAN single point, 6 runs (spin-polarised): from 62 s (18 atoms, 144 k-points, cell with vacuum) to 25 min (30 atoms, 96 k-points, cell with vacuum) on 16 vCPUs (AMD EPYC), summing to 54 min.", "r²SCAN single point, 2 runs (6 atoms, spin-polarised): 7.4 min (2,448 k-points) and 8.8 min (2,880 k-points) on 4 vCPUs (AMD EPYC).", "r²SCAN single point (60 atoms, 48 k-points, spin-polarised, cell with vacuum): 46 min on 32 vCPUs (AMD EPYC).", "r²SCAN relaxation in a fixed cell, with its SCF unconverged (48 atoms, 36 k-points, spin-polarised, cell with vacuum, 3 steps): 1.7 h on 16 vCPUs (AMD EPYC).", "r²SCAN relaxation in a fixed cell, unfinished (48 atoms, 36 k-points, spin-polarised, cell with vacuum): 5.0 h on 32 vCPUs (AMD EPYC).", "Together these used 323 vCPU-hours.", "These runs were for 6 cuts of its faces together."]}}